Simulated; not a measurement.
{"formula": "TiOI", "space_group": "Pmmn", "property": "band gap", "method": {"name": "HSE06, without phonons or spin–orbit coupling, but for the values that name the coupling", "program": "dft", "known_error": "In our tests on seven magnetic oxides of Ti or V, HSE06's gap was 0.9 to 2.2 eV wider than the measured one."}, "notes": ["The least direct gap is taken within one spin.", "HSE06's band edges were sought on its k-mesh, at points where the ground state's bands lie at or near their edges, and where its own levels pointed to a narrower gap. So a place that symmetry doesn't fix is usually taken from those bands, and is only rough.", "HSE06 can hold up moments and open a false gap in a compound that is really a metal, as many with one d electron or a mixed valence are.", "That is with the moments along c, and is only an estimate, since a magnet's band edges may be other states in the two methods.", "Coordinates of k are in the reciprocal axes of the conventional cell.", "The remaining notes are on the crystal's structure and ground state.", "r²SCAN+U+rVV10 can choose the wrong magnetic order, or give one to a crystal that really has none.", "A U can give moments to a compound with one d electron that really has none, as it does the metal SrVO₃, and VO₂, whose ions really pair."], "caution": "The crystal's structure or ground state is in some doubt; see the notes after the results.", "structure": {"origin_choice": 2, "cell": {"a": 3.717, "b": 3.813, "c": 9.16}, "sites": [["Ti", "2a", 0.25, 0.25, 0.0971], ["O", "2b", 0.25, 0.75, 0.0431], ["I", "2b", 0.25, 0.75, 0.6776]], "relaxed_in": "r²SCAN+U+rVV10 (U = 1.4 eV on Ti)", "starting_structure": "a calculated one from the Open Quantum Materials Database"}, "values": {"band_gap_eV": 1.74, "gap_type": "indirect", "valence_top_at": "near k = (0.23, 0.15, 0.03)", "conduction_bottom_at": "Γ", "least_direct_gap_eV": 1.94, "least_direct_gap_at": "near k = (0.14, 0, 0.5)", "band_gap_with_spin_orbit_eV": 1.73, "sizes_of_the_largest_moments_within_atomic_spheres_μB": {"Ti": 0.7}}, "ground_state": {"method": "r²SCAN+U+rVV10", "program": "dft", "energy_above_hull_meV_per_atom": 16, "band_gap_eV": 0.87, "band_gap_with_spin_orbit_eV": 0.86, "magnetic_order": "ferromagnetic", "kind_of_order_is_decided_in_this_method": false}, "notes_on_the_results": {"notes": ["Both edges belong to the majority spin.", "The gap with spin–orbit coupling is HSE06's, less the 0.01 eV that the coupling takes from the gap in r²SCAN+U+rVV10 on this structure.", "The remaining notes are on the crystal's structure and ground state.", "The magnetic order is undecided, since the lowest states are too close to rank with confidence.", "The magnetic order is in doubt, since the runs that ranked the orders may have filled the orbitals differently."]}, "run_times": {"this_property": ["HSE06 single point with band energies (6 atoms, 64 k-points, bands at 2 k-points, spin-polarised): 14 s on 16 vCPUs (AMD EPYC)."]}}